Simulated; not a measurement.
{"series": "added O, on bare W(110)", "what_changes": "the coverage", "about": "These values are gathered from the members' own records, and the series may have further members that aren't given here. A pair of members is compared in the methods that have both. The methods disagree on it if two put it in opposite orders, each by more than any stated margin, and it's otherwise too close to tell if one is within that margin. Signs are counted likewise. A percentage is null where the mean size is within the margin. Agreement between methods doesn't show that they're right.", "quantities": [{"quantity": "the mean energy of 1/2 O₂(g) → O(surface), in eV", "methods_and_checks": ["r²SCAN+rVV10, on the lowest structures that a search on learned potentials and DFT's relaxations found. A mean or a change counts from the starting surface. RPBE and rev-vdW-DF2 are single points on the r²SCAN+rVV10 structures and lattice, and of those only rev-vdW-DF2 has dispersion. The cell keeps the untreated lattice, so a modified layer can be strained. Energies have no zero-point, thermal or spin–orbit terms, and none is a barrier. Against measurements, r²SCAN+rVV10 overbound atoms on metals by a mean 12% of their bonds (28% for halogens), where RPBE erred by 5%, and its shifts of levels were off by 38%. Both missed our marks."], "members": [{"member": "1.2 per nm², or 1/12 for each (1×1) cell of the unreconstructed face", "note": "The added atoms lie on the surface, and break none of its back bonds.", "r²SCAN+rVV10": -4.49, "RPBE": -3.81, "rev-vdW-DF2": -4.31}, {"member": "3.5 per nm², or 1/4 for each (1×1) cell of the unreconstructed face", "note": "The added atoms lie on the surface, and break none of its back bonds.", "r²SCAN+rVV10": -4.56, "RPBE": -3.88, "rev-vdW-DF2": -4.39}, {"member": "4.7 per nm², or 1/3 for each (1×1) cell of the unreconstructed face", "note": "The added atoms lie on the surface, and break none of its back bonds.", "r²SCAN+rVV10": -4.53, "RPBE": -3.84, "rev-vdW-DF2": -4.35}, {"member": "7.1 per nm², or 1/2 for each (1×1) cell of the unreconstructed face", "note": "The added atoms lie on the surface, and break none of its back bonds.", "r²SCAN+rVV10": -4.53, "RPBE": -3.82, "rev-vdW-DF2": -4.34}, {"member": "10.6 per nm², or 3/4 for each (1×1) cell of the unreconstructed face", "note": "The added atoms lie on the surface, and break none of its back bonds.", "r²SCAN+rVV10": -4.39, "RPBE": -3.69, "rev-vdW-DF2": -4.21}, {"member": "14.2 per nm², or 1 for each (1×1) cell of the unreconstructed face", "note": "The added atoms lie on the surface, and break none of its back bonds.", "r²SCAN+rVV10": -4.24, "RPBE": -3.54, "rev-vdW-DF2": -4.06}, {"member": "21.2 per nm², or 3/2 for each (1×1) cell of the unreconstructed face", "note": "Back bonds broken in the cell: 10. Added atoms that lie beneath a neighbour: 6. Atoms other than H, N, O, S and halogens that lie over 1.2 Å from the starting places that they best match: 2 W (up to 2.8 Å; 2 lifted by over 1.5 Å, and at most 2.6). Its own record lists a doubt.", "r²SCAN+rVV10": -3.65, "RPBE": -3.01, "rev-vdW-DF2": -3.51}, {"member": "28.3 per nm², or 2 for each (1×1) cell of the unreconstructed face", "note": "Back bonds broken in the cell: 20. Added atoms that lie beneath a neighbour: 12. Atoms other than H, N, O, S and halogens that lie over 1.2 Å from the starting places that they best match: 4 W (up to 2.7 Å; 4 lifted by over 1.5 Å, and at most 2.6).", "r²SCAN+rVV10": -3.51, "RPBE": -2.9, "rev-vdW-DF2": -3.38}], "agreement": {"margin": 0.03, "all methods": {"on_each_member's_sign": {"agree": 8, "disagree": 0}, "on_each_pair's_order": {"agree": 23, "disagree": 0, "too_close_to_tell": 5}}, "RPBE against r²SCAN+rVV10": {"on_each_member's_sign": {"agree": 8, "disagree": 0}, "on_each_pair's_order": {"agree": 23, "disagree": 0, "too_close_to_tell": 5}, "mean_difference": 0.676, "mean_absolute_difference_as_percent_of_the_mean_size": 16.0, "mean_absolute_difference_in_changes_between_members_as_percent_of_their_mean_size": 8.4}, "rev-vdW-DF2 against r²SCAN+rVV10": {"on_each_member's_sign": {"agree": 8, "disagree": 0}, "on_each_pair's_order": {"agree": 24, "disagree": 0, "too_close_to_tell": 4}, "mean_difference": 0.169, "mean_absolute_difference_as_percent_of_the_mean_size": 4.0, "mean_absolute_difference_in_changes_between_members_as_percent_of_their_mean_size": 5.1}}}, {"quantity": "the change of the work function, in eV", "methods_and_checks": [{"for": ["1.2 per nm², or 1/12 for each (1×1) cell of the unreconstructed face", "3.5 per nm², or 1/4 for each (1×1) cell of the unreconstructed face", "4.7 per nm², or 1/3 for each (1×1) cell of the unreconstructed face", "7.1 per nm², or 1/2 for each (1×1) cell of the unreconstructed face", "10.6 per nm², or 3/4 for each (1×1) cell of the unreconstructed face", "14.2 per nm², or 1 for each (1×1) cell of the unreconstructed face"], "about": "r²SCAN+rVV10, on the lowest structures that a search on learned potentials and DFT's relaxations found. A mean or a change counts from the starting surface. RPBE and rev-vdW-DF2 are single points on the r²SCAN+rVV10 structures and lattice, and of those only rev-vdW-DF2 has dispersion. The cell keeps the untreated lattice, so a modified layer can be strained. Energies have no zero-point, thermal or spin–orbit terms, and none is a barrier. Against measurements, r²SCAN+rVV10 overbound atoms on metals by a mean 12% of their bonds (28% for halogens), where RPBE erred by 5%, and its shifts of levels were off by 38%. Both missed our marks."}, {"for": ["21.2 per nm², or 3/2 for each (1×1) cell of the unreconstructed face", "28.3 per nm², or 2 for each (1×1) cell of the unreconstructed face"], "about": "r²SCAN+rVV10, on the lowest structures that a search on learned potentials and DFT's relaxations found. A mean or a change counts from the starting surface. RPBE and rev-vdW-DF2 are single points on the r²SCAN+rVV10 structures and lattice, and of those only rev-vdW-DF2 has dispersion. The cell keeps the untreated lattice, so a modified layer can be strained. Energies have no zero-point, thermal or spin–orbit terms, and none is a barrier. Against measurements, r²SCAN+rVV10 overbound atoms on metals by a mean 12% of their bonds (28% for halogens), where RPBE erred by 5%, and its shifts of levels were off by 38%. Both missed our marks. A rebuilt layer's shift of levels depends on the structure that its search ended in, which all the methods share. In 76 such layers a second search moved it by a mean 22% (0.24 eV) in r²SCAN+rVV10, and by up to 2 eV, with a change of sign. It moved 78 plain overlayers' shifts by a mean 4%, and seven of those by 0.05 to 0.5 eV."}], "members": [{"member": "1.2 per nm², or 1/12 for each (1×1) cell of the unreconstructed face", "r²SCAN+rVV10": 0.0, "RPBE": 0.01, "rev-vdW-DF2": 0.02}, {"member": "3.5 per nm², or 1/4 for each (1×1) cell of the unreconstructed face", "r²SCAN+rVV10": -0.09, "RPBE": -0.07, "rev-vdW-DF2": -0.03}, {"member": "4.7 per nm², or 1/3 for each (1×1) cell of the unreconstructed face", "r²SCAN+rVV10": 0.01, "RPBE": 0.03, "rev-vdW-DF2": 0.08}, {"member": "7.1 per nm², or 1/2 for each (1×1) cell of the unreconstructed face", "r²SCAN+rVV10": 0.2, "RPBE": 0.21, "rev-vdW-DF2": 0.28}, {"member": "10.6 per nm², or 3/4 for each (1×1) cell of the unreconstructed face", "r²SCAN+rVV10": 0.75, "RPBE": 0.71, "rev-vdW-DF2": 0.79}, {"member": "14.2 per nm², or 1 for each (1×1) cell of the unreconstructed face", "r²SCAN+rVV10": 1.53, "RPBE": 1.41, "rev-vdW-DF2": 1.5}, {"member": "21.2 per nm², or 3/2 for each (1×1) cell of the unreconstructed face", "note": "Its own record lists a doubt.", "r²SCAN+rVV10": 1.22, "RPBE": 1.19, "rev-vdW-DF2": 1.24}, {"member": "28.3 per nm², or 2 for each (1×1) cell of the unreconstructed face", "r²SCAN+rVV10": 2.01, "RPBE": 1.91, "rev-vdW-DF2": 1.93}], "agreement": {"margin": 0.03, "all methods": {"on_each_member's_sign": {"agree": 5, "disagree": 0, "too_close_to_tell": 3}, "on_each_pair's_order": {"agree": 27, "disagree": 0, "too_close_to_tell": 1}}, "RPBE against r²SCAN+rVV10": {"on_each_member's_sign": {"agree": 6, "disagree": 0, "too_close_to_tell": 2}, "on_each_pair's_order": {"agree": 27, "disagree": 0, "too_close_to_tell": 1}, "mean_difference": -0.0288, "mean_absolute_difference_as_percent_of_the_mean_size": 6.0, "mean_absolute_difference_in_changes_between_members_as_percent_of_their_mean_size": 6.7}, "rev-vdW-DF2 against r²SCAN+rVV10": {"on_each_member's_sign": {"agree": 5, "disagree": 0, "too_close_to_tell": 3}, "on_each_pair's_order": {"agree": 27, "disagree": 0, "too_close_to_tell": 1}, "mean_difference": 0.0225, "mean_absolute_difference_as_percent_of_the_mean_size": 6.9, "mean_absolute_difference_in_changes_between_members_as_percent_of_their_mean_size": 6.6}}}, {"quantity": "the energy to take off W(g), in eV", "methods_and_checks": ["r²SCAN+rVV10. Each value is one local removal from the lowest structure that a search found, with ligands from within 5 Å. What stays behind was only relaxed, so a value is an upper bound, and can jump by several eV between members with the atom that was within reach and how well its hole heals. All the methods share those structures, so their agreement doesn't make such a jump a trend in etching. None has been checked against a measurement. RPBE and rev-vdW-DF2 are single points on the r²SCAN+rVV10 structures and lattice, and of those only rev-vdW-DF2 has dispersion. The cell keeps the untreated lattice, so a modified layer can be strained. Energies have no zero-point, thermal or spin–orbit terms, and none is a barrier."], "members": [{"member": "1.2 per nm², or 1/12 for each (1×1) cell of the unreconstructed face", "note": "Bonds cut: 6 W–W and 1 W–O.", "r²SCAN+rVV10": 9.7, "RPBE": 8.77, "rev-vdW-DF2": 9.94}, {"member": "3.5 per nm², or 1/4 for each (1×1) cell of the unreconstructed face", "note": "Bonds cut: 6 W–W and 1 W–O.", "r²SCAN+rVV10": 10.1, "RPBE": 9.08, "rev-vdW-DF2": 10.26}, {"member": "4.7 per nm², or 1/3 for each (1×1) cell of the unreconstructed face", "note": "Bonds cut: 6 W–W and 1 W–O.", "r²SCAN+rVV10": 9.59, "RPBE": 8.5, "rev-vdW-DF2": 9.83}, {"member": "7.1 per nm², or 1/2 for each (1×1) cell of the unreconstructed face", "note": "Bonds cut: 6 W–W and 1 W–O.", "r²SCAN+rVV10": 9.78, "RPBE": 8.68, "rev-vdW-DF2": 10.02}, {"member": "10.6 per nm², or 3/4 for each (1×1) cell of the unreconstructed face", "note": "Bonds cut: 6 W–W and 2 W–O.", "r²SCAN+rVV10": 10.45, "RPBE": 9.19, "rev-vdW-DF2": 10.61}, {"member": "14.2 per nm², or 1 for each (1×1) cell of the unreconstructed face", "note": "Bonds cut: 6 W–W and 3 W–O.", "r²SCAN+rVV10": 11.26, "RPBE": 9.96, "rev-vdW-DF2": 11.33}], "agreement": {"margin": 0.03, "all methods": {"on_each_member's_sign": {"agree": 6, "disagree": 0}, "on_each_pair's_order": {"agree": 14, "disagree": 1}}, "RPBE against r²SCAN+rVV10": {"on_each_member's_sign": {"agree": 6, "disagree": 0}, "on_each_pair's_order": {"agree": 14, "disagree": 1}, "mean_difference": -1.12, "mean_absolute_difference_as_percent_of_the_mean_size": 11.0, "mean_absolute_difference_in_changes_between_members_as_percent_of_their_mean_size": 23.6}, "rev-vdW-DF2 against r²SCAN+rVV10": {"on_each_member's_sign": {"agree": 6, "disagree": 0}, "on_each_pair's_order": {"agree": 15, "disagree": 0}, "mean_difference": 0.185, "mean_absolute_difference_as_percent_of_the_mean_size": 1.8, "mean_absolute_difference_in_changes_between_members_as_percent_of_their_mean_size": 10.7}}}, {"quantity": "the energy to take off WO₂(g), in eV", "methods_and_checks": ["r²SCAN+rVV10. Each value is one local removal from the lowest structure that a search found, with ligands from within 5 Å. What stays behind was only relaxed, so a value is an upper bound, and can jump by several eV between members with the atom that was within reach and how well its hole heals. All the methods share those structures, so their agreement doesn't make such a jump a trend in etching. None has been checked against a measurement. RPBE and rev-vdW-DF2 are single points on the r²SCAN+rVV10 structures and lattice, and of those only rev-vdW-DF2 has dispersion. The cell keeps the untreated lattice, so a modified layer can be strained. Energies have no zero-point, thermal or spin–orbit terms, and none is a barrier."], "members": [{"member": "3.5 per nm², or 1/4 for each (1×1) cell of the unreconstructed face", "note": "Bonds cut: 6 W–W and 6 W–O. It had none of its 2 ligands, and took 2 from other atoms. With the rest in its lowest known form it would be 10.48 eV in r²SCAN+rVV10.", "r²SCAN+rVV10": 11.1, "RPBE": 8.7, "rev-vdW-DF2": 10.09}, {"member": "4.7 per nm², or 1/3 for each (1×1) cell of the unreconstructed face", "note": "Bonds cut: 6 W–W and 5 W–O. It had 1 of its 2 ligands, and took 1 from other atoms.", "r²SCAN+rVV10": 10.75, "RPBE": 8.28, "rev-vdW-DF2": 9.73}, {"member": "7.1 per nm², or 1/2 for each (1×1) cell of the unreconstructed face", "note": "Bonds cut: 6 W–W and 5 W–O. It had 1 of its 2 ligands, and took 1 from other atoms. With the rest in its lowest known form it would be 10.24 eV in r²SCAN+rVV10.", "r²SCAN+rVV10": 11.04, "RPBE": 8.5, "rev-vdW-DF2": 9.99}, {"member": "10.6 per nm², or 3/4 for each (1×1) cell of the unreconstructed face", "note": "Bonds cut: 6 W–W and 4 W–O. It had 2 of its 2 ligands already.", "r²SCAN+rVV10": 9.67, "RPBE": 7.11, "rev-vdW-DF2": 8.69}, {"member": "14.2 per nm², or 1 for each (1×1) cell of the unreconstructed face", "note": "Bonds cut: 6 W–W and 5 W–O. It had 2 of its 2 ligands already.", "r²SCAN+rVV10": 10.09, "RPBE": 7.38, "rev-vdW-DF2": 9.06}, {"member": "21.2 per nm², or 3/2 for each (1×1) cell of the unreconstructed face", "note": "Bonds cut: 3 W–O. It had 2 of its 2 ligands already. Its own record lists a doubt.", "r²SCAN+rVV10": 6.16, "RPBE": 4.31, "rev-vdW-DF2": 5.48}, {"member": "28.3 per nm², or 2 for each (1×1) cell of the unreconstructed face", "note": "Bonds cut: 4 W–O. It had 2 of its 2 ligands already.", "r²SCAN+rVV10": 8.48, "RPBE": 5.87, "rev-vdW-DF2": 7.4}], "agreement": {"margin": 0.03, "all methods": {"on_each_member's_sign": {"agree": 7, "disagree": 0}, "on_each_pair's_order": {"agree": 21, "disagree": 0}}, "RPBE against r²SCAN+rVV10": {"on_each_member's_sign": {"agree": 7, "disagree": 0}, "on_each_pair's_order": {"agree": 21, "disagree": 0}, "mean_difference": -2.45, "mean_absolute_difference_as_percent_of_the_mean_size": 25.5, "mean_absolute_difference_in_changes_between_members_as_percent_of_their_mean_size": 14.7}, "rev-vdW-DF2 against r²SCAN+rVV10": {"on_each_member's_sign": {"agree": 7, "disagree": 0}, "on_each_pair's_order": {"agree": 21, "disagree": 0}, "mean_difference": -0.979, "mean_absolute_difference_as_percent_of_the_mean_size": 10.2, "mean_absolute_difference_in_changes_between_members_as_percent_of_their_mean_size": 6.5}}}, {"quantity": "the energy to take off WO₃(g), in eV", "methods_and_checks": ["r²SCAN+rVV10. Each value is one local removal from the lowest structure that a search found, with ligands from within 5 Å. What stays behind was only relaxed, so a value is an upper bound, and can jump by several eV between members with the atom that was within reach and how well its hole heals. All the methods share those structures, so their agreement doesn't make such a jump a trend in etching. None has been checked against a measurement. RPBE and rev-vdW-DF2 are single points on the r²SCAN+rVV10 structures and lattice, and of those only rev-vdW-DF2 has dispersion. The cell keeps the untreated lattice, so a modified layer can be strained. Energies have no zero-point, thermal or spin–orbit terms, and none is a barrier."], "members": [{"member": "3.5 per nm², or 1/4 for each (1×1) cell of the unreconstructed face", "note": "Bonds cut: 6 W–W and 9 W–O. It had none of its 3 ligands, and took 3 from other atoms.", "r²SCAN+rVV10": 12.0, "RPBE": 9.11, "rev-vdW-DF2": 10.89}, {"member": "4.7 per nm², or 1/3 for each (1×1) cell of the unreconstructed face", "note": "Bonds cut: 6 W–W and 8 W–O. It had 1 of its 3 ligands, and took 2 from other atoms. With the rest in its lowest known form it would be 11.21 eV in r²SCAN+rVV10.", "r²SCAN+rVV10": 11.82, "RPBE": 8.87, "rev-vdW-DF2": 10.68}, {"member": "7.1 per nm², or 1/2 for each (1×1) cell of the unreconstructed face", "note": "Bonds cut: 6 W–W and 8 W–O. It had 1 of its 3 ligands, and took 2 from other atoms. With the rest in its lowest known form it would be 11.48 eV in r²SCAN+rVV10.", "r²SCAN+rVV10": 12.02, "RPBE": 8.99, "rev-vdW-DF2": 10.86}, {"member": "10.6 per nm², or 3/4 for each (1×1) cell of the unreconstructed face", "note": "Bonds cut: 6 W–W and 7 W–O. It had 2 of its 3 ligands, and took 1 from other atoms. With the rest in its lowest known form it would be 10.02 eV in r²SCAN+rVV10.", "r²SCAN+rVV10": 11.43, "RPBE": 8.36, "rev-vdW-DF2": 10.29}, {"member": "14.2 per nm², or 1 for each (1×1) cell of the unreconstructed face", "note": "Bonds cut: 6 W–W and 6 W–O. It had 3 of its 3 ligands already. With the rest in its lowest known form it would be 9.67 eV in r²SCAN+rVV10.", "r²SCAN+rVV10": 10.09, "RPBE": 6.94, "rev-vdW-DF2": 8.97}, {"member": "21.2 per nm², or 3/2 for each (1×1) cell of the unreconstructed face", "note": "Bonds cut: 4 W–O. It had 3 of its 3 ligands already. Its own record lists a doubt.", "r²SCAN+rVV10": 5.93, "RPBE": 3.59, "rev-vdW-DF2": 5.17}, {"member": "28.3 per nm², or 2 for each (1×1) cell of the unreconstructed face", "note": "Bonds cut: 4 W–O. It had 3 of its 3 ligands already.", "r²SCAN+rVV10": 7.74, "RPBE": 4.5, "rev-vdW-DF2": 6.73}], "agreement": {"margin": 0.03, "all methods": {"on_each_member's_sign": {"agree": 7, "disagree": 0}, "on_each_pair's_order": {"agree": 20, "disagree": 0, "too_close_to_tell": 1}}, "RPBE against r²SCAN+rVV10": {"on_each_member's_sign": {"agree": 7, "disagree": 0}, "on_each_pair's_order": {"agree": 20, "disagree": 0, "too_close_to_tell": 1}, "mean_difference": -2.95, "mean_absolute_difference_as_percent_of_the_mean_size": 29.1, "mean_absolute_difference_in_changes_between_members_as_percent_of_their_mean_size": 11.7}, "rev-vdW-DF2 against r²SCAN+rVV10": {"on_each_member's_sign": {"agree": 7, "disagree": 0}, "on_each_pair's_order": {"agree": 20, "disagree": 0, "too_close_to_tell": 1}, "mean_difference": -1.06, "mean_absolute_difference_as_percent_of_the_mean_size": 10.5, "mean_absolute_difference_in_changes_between_members_as_percent_of_their_mean_size": 5.2}}}, {"quantity": "the energy to take off WO(g), in eV", "methods_and_checks": ["r²SCAN+rVV10. Each value is one local removal from the lowest structure that a search found, with ligands from within 5 Å. What stays behind was only relaxed, so a value is an upper bound, and can jump by several eV between members with the atom that was within reach and how well its hole heals. All the methods share those structures, so their agreement doesn't make such a jump a trend in etching. None has been checked against a measurement. RPBE and rev-vdW-DF2 are single points on the r²SCAN+rVV10 structures and lattice, and of those only rev-vdW-DF2 has dispersion. The cell keeps the untreated lattice, so a modified layer can be strained. Energies have no zero-point, thermal or spin–orbit terms, and none is a barrier."], "members": [{"member": "21.2 per nm², or 3/2 for each (1×1) cell of the unreconstructed face", "note": "Bonds cut: 4 W–O. It had 1 of its 1 ligand already. Its own record lists a doubt.", "r²SCAN+rVV10": 8.69, "RPBE": 6.38, "rev-vdW-DF2": 7.89}, {"member": "28.3 per nm², or 2 for each (1×1) cell of the unreconstructed face", "note": "Bonds cut: 5 W–W and 4 W–O. It had 1 of its 1 ligand already.", "r²SCAN+rVV10": 9.93, "RPBE": 7.3, "rev-vdW-DF2": 9.06}], "agreement": {"margin": 0.03, "all methods": {"on_each_member's_sign": {"agree": 2, "disagree": 0}, "on_each_pair's_order": {"agree": 1, "disagree": 0}}, "RPBE against r²SCAN+rVV10": {"on_each_member's_sign": {"agree": 2, "disagree": 0}, "on_each_pair's_order": {"agree": 1, "disagree": 0}, "mean_difference": -2.47, "mean_absolute_difference_as_percent_of_the_mean_size": 26.5, "mean_absolute_difference_in_changes_between_members_as_percent_of_their_mean_size": 25.8}, "rev-vdW-DF2 against r²SCAN+rVV10": {"on_each_member's_sign": {"agree": 2, "disagree": 0}, "on_each_pair's_order": {"agree": 1, "disagree": 0}, "mean_difference": -0.835, "mean_absolute_difference_as_percent_of_the_mean_size": 9.0, "mean_absolute_difference_in_changes_between_members_as_percent_of_their_mean_size": 5.6}}}]}